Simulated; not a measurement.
{"material": "amorphous Si₀.₈Zr₀.₂O₂ on monolayer WS₂", "family": "amorphous insulators on monolayer channels", "design": {"channel": "WS2", "host": "Si", "guest": "Zr", "share": 0.2, "nitrogen": 0}, "what": "one periodic stack of amorphous Si₀.₈Zr₀.₂O₂ and monolayer WS₂, with two interfaces", "formula": "W12Zr8H8O84S24Si32", "method": "A stack is periodic, with one perfect trigonal prismatic sheet of 12 formula units between the two faces of a film of the insulator. The film was melted and quenched alone by the learned potential PET-MAD, with every mass set to 25 u, and four hydrogens on each face, which extra anions balance (two H₂O in an oxide). Restraints kept it within 21 Å, the anions apart, and each hydrogen on an anion near its face. That potential, with D3's dispersion, laid the sheet on the film and set the stack's height. Then r²SCAN+rVV10 relaxed its atoms for up to about eight steps at Γ, and r²SCAN at one other k-point lined up the sheet and the film's middle by the potentials at their atoms. The insulator's edges are medians over 6 cells of the glass alone, which PET-MAD quenched and r²SCAN relaxed. They are from PBE0 with 1/ε∞ of exact exchange, in one snapshot of PET-MAD's zero-point and 300 K vibrations. The sheet is cut from the 2H crystal, as r²SCAN+rVV10 relaxes that. Its edges are the free sheet's in HSE06, each moved as spin–orbit coupling moves r²SCAN's. The code is our DFT code, but for the crystal, the spin–orbit shifts and the glass's ε∞, which are VASP's.", "check_against_measurements": {"summary": "This method failed its check, against 20 barriers for holes by photoemission on MoS₂ and WS₂ of one or more layers. A change of insulator was 1.31 eV off (root mean square), where 0.5 was allowed and predicting no change gives 1.28. The values were 1.0 eV off, and the worst, one each of TiO₂ and ZnO, 2.5 eV. Three changes of channel on silica were 0.95 eV off, against 0.57. Six conduction edges by internal photoemission were from 0.4 eV too low to 1.4 eV too high. These figures are from before hydrogen was tethered to the anions in the melt. The channel's gap, which the barrier for electrons subtracts, is unchecked, as are the density, the permittivity and the bonds.", "properties": {}}, "caveats": ["The barriers rest on the dipoles of the film's faces, which the potential and the assumed amount of hydrogen set, and the standard errors leave that out. The potential feels no long-range field, and nothing keeps a film unpolarised. So a stack's barriers are for the film's middle, between faces whose own can differ by 2 eV. An insulator that is grown on a sheet may meet it quite differently, and its screening of the sheet's gap isn't included.", "A stack has a gap if r²SCAN gives it over 0.3 eV at its one k-point. The others are averaged in, and the mean is unsound if they are the majority.", "By our own rule, a cell is partly crystallised if its cations' strongest Bragg peak is over half a perfect crystal's. Glassy ones have 0.15 to 0.4 of it, and some lie between.", "The hybrid's gaps of these glasses can miss those of real films by about 2 eV either way. Silica's is 9.9 eV against a measured 8.9 (Afanas'ev and Stesmans, 2000).", "The quick quench leaves defects in some films, such as molecules of water, or silicon with under four anions."], "against_photoemission": "This very pair wasn't compared. In the check's SiO₂ on monolayer WS₂, the barrier for holes is 0.97 eV above one group's measured value. In the check's SiO₂ on multilayer WS₂, the insulator's conduction edge over the channel's valence edge is 0.59 eV above one group's measured value, and the barrier for holes is 0.85 eV above one group's measured value. This design may miss by another amount.", "this_stack": {"electron_barrier_ev": 3.198, "hole_barrier_ev": 3.693, "r2scan_gap_at_one_k_point_ev": 2.485}, "mean_of_all_stacks": {"electron_barrier_ev": 2.551, "hole_barrier_ev": 4.341, "percent_with_a_gap": 100.0}, "partly_crystallised": false, "strongest_bragg_peak_of_the_cations": 0.238, "closest_pair_across_without_hydrogen": {"atoms": "S–O", "angstrom": 3.08}, "hydrogens_on_no_anion": 0, "quench_ps": 13.8, "structure_from_learned_potential": {"lattice_angstrom": [[10.97, 0.0, 0.0], [-5.485, 9.5, 0.0], [0.0, 0.0, 27.03]], "sites_fractional": [["W", 0.149, 0.6467, 0.0598], ["S", 0.8149, 0.3136, 0.0022], ["S", 0.8157, 0.3141, 0.1176], ["W", 0.3147, 0.9801, 0.0596], ["S", 0.9821, 0.6473, 0.0026], ["S", 0.9821, 0.6472, 0.1176], ["W", 0.1482, 0.147, 0.06], ["S", 0.8154, 0.8135, 0.0023], ["S", 0.8151, 0.8146, 0.1173], ["W", 0.3146, 0.4797, 0.0595], ["S", 0.9821, 0.1474, 0.0019], ["S", 0.9818, 0.1475, 0.1174], ["W", 0.4816, 0.8142, 0.0598], ["S", 0.1482, 0.4802, 0.0017], ["S", 0.1487, 0.4799, 0.1169], ["W", 0.4813, 0.3145, 0.06], ["S", 0.1475, 0.98, 0.0024], ["S", 0.1491, 0.981, 0.1175], ["W", 0.6482, 0.6466, 0.0602], ["S", 0.3146, 0.3128, 0.002], ["S", 0.3143, 0.3142, 0.1177], ["W", 0.8152, 0.981, 0.0598], ["S", 0.4823, 0.6474, 0.0023], ["S", 0.4805, 0.6467, 0.1174], ["W", 0.6488, 0.1476, 0.0599], ["S", 0.3149, 0.8138, 0.002], ["S", 0.3145, 0.8138, 0.1175], ["W", 0.8144, 0.4798, 0.0601], ["S", 0.482, 0.1477, 0.0021], ["S", 0.481, 0.1475, 0.117], ["W", 0.9819, 0.8141, 0.0601], ["S", 0.6478, 0.4804, 0.0025], ["S", 0.6486, 0.4806, 0.118], ["W", 0.9816, 0.3135, 0.0597], ["S", 0.6484, 0.9813, 0.0021], ["S", 0.6484, 0.9813, 0.1176], ["O", 0.0949, 0.6609, 0.7176], ["O", 0.5755, 0.7446, 0.7477], ["O", 0.1875, 0.5057, 0.6647], ["O", 0.5042, 0.5478, 0.3149], ["O", 0.5464, 0.9795, 0.3908], ["O", 0.2541, 0.5124, 0.4944], ["O", 0.296, 0.7259, 0.5488], ["Si", 0.7201, 0.3458, 0.7757], ["Si", 0.5091, 0.0483, 0.7952], ["O", 0.6082, 0.1882, 0.7599], ["O", 0.0432, 0.5034, 0.545], ["O", 0.8642, 0.7649, 0.5949], ["O", 0.1078, 0.6654, 0.6218], ["O", 0.8185, 0.3998, 0.3469], ["Si", 0.1308, 0.6661, 0.5635], ["O", 0.0852, 0.8763, 0.7725], ["Si", 0.3622, 0.151, 0.855], ["Si", 0.6144, 0.6354, 0.7775], ["O", 0.3071, 0.7515, 0.4524], ["O", 0.0089, 0.3433, 0.8868], ["O", 0.8062, 0.5424, 0.4236], ["Si", 0.1783, 0.6507, 0.6713], ["O", 0.9304, 0.0814, 0.4286], ["O", 0.5091, 0.7964, 0.3204], ["Zr", 0.4165, 0.637, 0.6971], ["O", 0.7564, 0.5954, 0.333], ["O", 0.976, 0.0532, 0.2783], ["O", 0.2573, 0.0457, 0.8976], ["O", 0.6232, 0.215, 0.5581], ["Si", 0.1081, 0.4106, 0.5238], ["Si", 0.249, 0.0546, 0.6478], ["Si", 0.5554, 0.4787, 0.6759], ["O", 0.0748, 0.3004, 0.2262], ["Si", 0.5221, 0.2106, 0.5135], ["Si", 0.4575, 0.6444, 0.3458], ["Si", 0.5907, 0.4705, 0.3305], ["O", 0.5177, 0.5621, 0.8257], ["O", 0.1868, 0.1197, 0.2353], ["O", 0.855, 0.347, 0.24], ["Si", 0.6403, 0.4543, 0.4383], ["O", 0.5869, 0.9606, 0.8044], ["Si", 0.792, 0.7664, 0.6472], ["Si", 0.5951, 0.6933, 0.4543], ["O", 0.2502, 0.35, 0.8191], ["O", 0.1194, 0.9115, 0.6267], ["O", 0.8756, 0.1132, 0.829], ["Zr", 0.1614, 0.3093, 0.653], ["Zr", 0.2102, 0.1909, 0.5388], ["O", 0.8674, 0.7447, 0.6944], ["O", 0.1577, 0.2752, 0.7249], ["O", 0.2233, 0.9318, 0.389], ["O", 0.3023, 0.543, 0.7547], ["O", 0.184, 0.2222, 0.4682], ["O", 0.5114, 0.73, 0.4961], ["O", 0.6277, 0.6338, 0.6484], ["O", 0.0603, 0.9932, 0.5435], ["Si", 0.1888, 0.3827, 0.7695], ["Zr", 0.9469, 0.681, 0.7507], ["O", 0.9431, 0.6173, 0.8251], ["O", 0.9987, 0.2973, 0.485], ["O", 0.3481, 0.7618, 0.6757], ["O", 0.8186, 0.3303, 0.8268], ["O", 0.0691, 0.7616, 0.5423], ["O", 0.1032, 0.3325, 0.3941], ["O", 0.6696, 0.079, 0.3068], ["Si", 0.8506, 0.9282, 0.4046], ["O", 0.754, 0.8207, 0.4478], ["Si", 0.8562, 0.5544, 0.3662], ["O", 0.5848, 0.5147, 0.7357], ["Si", 0.8109, 0.0566, 0.6667], ["O", 0.7711, 0.7559, 0.7946], ["Si", 0.3458, 0.6823, 0.4978], ["O", 0.9614, 0.8848, 0.3841], ["Si", 0.1615, 0.4003, 0.341], ["O", 0.4863, 0.1122, 0.847], ["O", 0.3332, 0.4899, 0.899], ["O", 0.4245, 0.3133, 0.8725], ["O", 0.7681, 0.901, 0.646], ["Si", 0.2382, 0.0027, 0.7613], ["O", 0.6942, 0.1005, 0.6539], ["O", 0.5972, 0.5524, 0.4701], ["Zr", 0.707, 0.2716, 0.2919], ["O", 0.9754, 0.8407, 0.22], ["O", 0.5488, 0.4053, 0.387], ["O", 0.3613, 0.9594, 0.7664], ["Si", 0.0256, 0.8572, 0.5762], ["O", 0.3955, 0.0641, 0.6325], ["Si", 0.6219, 0.9495, 0.3444], ["O", 0.596, 0.3669, 0.6572], ["Zr", 0.3786, 0.9413, 0.428], ["O", 0.2031, 0.2994, 0.3088], ["O", 0.2458, 0.067, 0.7068], ["O", 0.1051, 0.9033, 0.3027], ["O", 0.9601, 0.174, 0.6452], ["Si", 0.0764, 0.8516, 0.3601], ["Si", 0.0206, 0.4058, 0.2479], ["Si", 0.0566, 0.9679, 0.259], ["O", 0.673, 0.4254, 0.8173], ["O", 0.8197, 0.0423, 0.7265], ["O", 0.2886, 0.5584, 0.3473], ["Si", 0.8187, 0.483, 0.8497], ["O", 0.5737, 0.348, 0.2934], ["O", 0.3937, 0.4456, 0.6675], ["O", 0.0165, 0.6819, 0.3608], ["O", 0.2823, 0.1268, 0.8024], ["Zr", 0.5945, 0.1955, 0.6292], ["O", 0.0453, 0.4104, 0.3073], ["O", 0.5506, 0.1324, 0.2306], ["O", 0.4087, 0.2471, 0.5371], ["O", 0.4364, 0.0585, 0.4871], ["Si", 0.115, 0.2055, 0.2616], ["Si", 0.942, 0.2804, 0.8329], ["Si", 0.0572, 0.2332, 0.4424], ["O", 0.7537, 0.9312, 0.3607], ["O", 0.7956, 0.4742, 0.9082], ["O", 0.8179, 0.4551, 0.7362], ["O", 0.1526, 0.334, 0.5671], ["Zr", 0.752, 0.9424, 0.7868], ["O", 0.1159, 0.5581, 0.2215], ["O", 0.5139, 0.6662, 0.4021], ["O", 0.6143, 0.3223, 0.4711], ["Si", 0.3873, 0.4314, 0.8534], ["O", 0.2331, 0.1814, 0.6221], ["O", 0.0408, 0.3672, 0.7871], ["H", 0.5579, 0.0509, 0.2222], ["H", 0.5165, 0.1578, 0.2015], ["H", 0.9262, 0.8535, 0.1927], ["H", 0.0915, 0.6287, 0.2294], ["H", 0.398, 0.5504, 0.924], ["H", 0.159, 0.0128, 0.8926], ["H", 0.1103, 0.3944, 0.8906], ["H", 0.876, 0.5363, 0.9282]]}, "structure_after_r2scan": {"lattice_angstrom": [[10.97, 0.0, 0.0], [-5.485, 9.5, 0.0], [0.0, 0.0, 27.03]], "sites_fractional": [["W", 0.1274, 0.6333, 0.0609], ["S", 0.793, 0.2997, 0.0027], ["S", 0.7929, 0.2995, 0.1188], ["W", 0.293, 0.9666, 0.0602], ["S", 0.9606, 0.6339, 0.0034], ["S", 0.9602, 0.6331, 0.119], ["W", 0.1266, 0.1336, 0.0606], ["S", 0.7929, 0.7998, 0.0031], ["S", 0.7935, 0.8009, 0.119], ["W", 0.2929, 0.4661, 0.0608], ["S", 0.9596, 0.1332, 0.0025], ["S", 0.96, 0.1333, 0.1189], ["W", 0.4599, 0.8008, 0.061], ["S", 0.1267, 0.4667, 0.0026], ["S", 0.1264, 0.466, 0.1184], ["W", 0.4595, 0.3003, 0.0608], ["S", 0.1255, 0.9663, 0.0027], ["S", 0.1279, 0.9677, 0.1185], ["W", 0.6268, 0.633, 0.0614], ["S", 0.2931, 0.2997, 0.0025], ["S", 0.2928, 0.3, 0.119], ["W", 0.7932, 0.9671, 0.0608], ["S", 0.461, 0.6342, 0.0035], ["S", 0.4592, 0.6333, 0.1191], ["W", 0.6265, 0.1337, 0.0607], ["S", 0.2935, 0.7999, 0.0025], ["S", 0.293, 0.8006, 0.1189], ["W", 0.7927, 0.466, 0.061], ["S", 0.4601, 0.1341, 0.0024], ["S", 0.4589, 0.133, 0.1183], ["W", 0.9602, 0.8006, 0.0611], ["S", 0.6261, 0.467, 0.003], ["S", 0.6263, 0.4658, 0.1193], ["W", 0.9597, 0.2998, 0.0606], ["S", 0.6265, 0.9669, 0.0027], ["S", 0.6265, 0.9675, 0.119], ["O", 0.1009, 0.6622, 0.7178], ["O", 0.5822, 0.7454, 0.7482], ["O", 0.192, 0.5071, 0.6639], ["O", 0.52, 0.5667, 0.3131], ["O", 0.5573, 0.9867, 0.3916], ["O", 0.2663, 0.5186, 0.4956], ["O", 0.3048, 0.7333, 0.5483], ["Si", 0.726, 0.3462, 0.7738], ["Si", 0.5163, 0.0495, 0.794], ["O", 0.6146, 0.1882, 0.7581], ["O", 0.0531, 0.5087, 0.5451], ["O", 0.8689, 0.7653, 0.5946], ["O", 0.1171, 0.671, 0.6218], ["O", 0.8292, 0.4122, 0.3441], ["Si", 0.1396, 0.6713, 0.5635], ["O", 0.0921, 0.8786, 0.7721], ["Si", 0.3683, 0.152, 0.854], ["Si", 0.6187, 0.6335, 0.7774], ["O", 0.312, 0.7541, 0.4518], ["O", 0.013, 0.3493, 0.8853], ["O", 0.8127, 0.5454, 0.4235], ["Si", 0.1844, 0.6524, 0.6715], ["O", 0.9378, 0.0913, 0.4265], ["O", 0.5156, 0.8093, 0.3193], ["Zr", 0.4254, 0.6402, 0.697], ["O", 0.77, 0.6118, 0.3345], ["O", 0.9905, 0.0632, 0.2799], ["O", 0.2597, 0.0503, 0.8963], ["O", 0.6334, 0.2228, 0.5565], ["Si", 0.1174, 0.4159, 0.5234], ["Si", 0.2555, 0.0564, 0.6467], ["Si", 0.5584, 0.478, 0.6753], ["O", 0.0897, 0.3056, 0.2258], ["Si", 0.5286, 0.2154, 0.5126], ["Si", 0.4656, 0.6567, 0.344], ["Si", 0.6048, 0.488, 0.3293], ["O", 0.5225, 0.5622, 0.8258], ["O", 0.1993, 0.1221, 0.2364], ["O", 0.8676, 0.3523, 0.2381], ["Si", 0.6459, 0.4617, 0.437], ["O", 0.595, 0.9624, 0.8035], ["Si", 0.7972, 0.767, 0.6472], ["Si", 0.6025, 0.7026, 0.4526], ["O", 0.2559, 0.3491, 0.8184], ["O", 0.1234, 0.9137, 0.6265], ["O", 0.8826, 0.1152, 0.8281], ["Zr", 0.1663, 0.3112, 0.6528], ["Zr", 0.2156, 0.1923, 0.5392], ["O", 0.8734, 0.7473, 0.6944], ["O", 0.1654, 0.2755, 0.7242], ["O", 0.2346, 0.9429, 0.389], ["O", 0.3092, 0.5432, 0.7538], ["O", 0.1897, 0.2243, 0.4689], ["O", 0.521, 0.7403, 0.495], ["O", 0.634, 0.6333, 0.6482], ["O", 0.0644, 0.9949, 0.5432], ["Si", 0.1956, 0.383, 0.7689], ["Zr", 0.9523, 0.6827, 0.7509], ["O", 0.9463, 0.6173, 0.8248], ["O", 0.0096, 0.3072, 0.4831], ["O", 0.3543, 0.7628, 0.6762], ["O", 0.8241, 0.3313, 0.8249], ["O", 0.0752, 0.7645, 0.542], ["O", 0.1241, 0.3416, 0.3941], ["O", 0.6768, 0.0922, 0.3072], ["Si", 0.8595, 0.9375, 0.4026], ["O", 0.7618, 0.8289, 0.4454], ["Si", 0.8664, 0.5639, 0.3664], ["O", 0.5863, 0.5133, 0.7351], ["Si", 0.8148, 0.0567, 0.6665], ["O", 0.7776, 0.7512, 0.7936], ["Si", 0.3545, 0.6887, 0.4976], ["O", 0.9722, 0.8954, 0.3829], ["Si", 0.1744, 0.405, 0.3401], ["O", 0.4929, 0.1134, 0.8456], ["O", 0.335, 0.4872, 0.8985], ["O", 0.4307, 0.3133, 0.8721], ["O", 0.7722, 0.901, 0.646], ["Si", 0.246, 0.0038, 0.7603], ["O", 0.6985, 0.1007, 0.6527], ["O", 0.6041, 0.5614, 0.4685], ["Zr", 0.7174, 0.2843, 0.2893], ["O", 0.9755, 0.8452, 0.222], ["O", 0.5576, 0.4182, 0.3849], ["O", 0.3677, 0.9589, 0.7655], ["Si", 0.0302, 0.8588, 0.5759], ["O", 0.4002, 0.0641, 0.6295], ["Si", 0.6313, 0.9607, 0.3438], ["O", 0.5975, 0.3648, 0.6567], ["Zr", 0.387, 0.9451, 0.4279], ["O", 0.2221, 0.3082, 0.3082], ["O", 0.2549, 0.0683, 0.7057], ["O", 0.1153, 0.9068, 0.3025], ["O", 0.965, 0.174, 0.6454], ["Si", 0.0868, 0.8598, 0.3603], ["Si", 0.0322, 0.408, 0.248], ["Si", 0.0643, 0.9728, 0.2599], ["O", 0.677, 0.4245, 0.8153], ["O", 0.8215, 0.0426, 0.7263], ["O", 0.2966, 0.5666, 0.3438], ["Si", 0.8209, 0.4813, 0.8487], ["O", 0.5904, 0.3695, 0.291], ["O", 0.3979, 0.4478, 0.6664], ["O", 0.0278, 0.6907, 0.3629], ["O", 0.2911, 0.129, 0.8008], ["Zr", 0.5999, 0.1965, 0.6276], ["O", 0.0487, 0.4011, 0.3078], ["O", 0.5312, 0.1531, 0.2358], ["O", 0.4144, 0.2493, 0.5372], ["O", 0.4442, 0.0612, 0.4873], ["Si", 0.1306, 0.2124, 0.2617], ["Si", 0.9482, 0.2826, 0.8318], ["Si", 0.0674, 0.24, 0.4417], ["O", 0.7626, 0.9395, 0.3583], ["O", 0.7933, 0.4697, 0.9068], ["O", 0.8229, 0.4567, 0.7344], ["O", 0.1569, 0.3349, 0.5664], ["Zr", 0.7595, 0.9423, 0.787], ["O", 0.1339, 0.5643, 0.2258], ["O", 0.519, 0.6765, 0.4008], ["O", 0.6137, 0.3262, 0.4691], ["Si", 0.3918, 0.4303, 0.8534], ["O", 0.2392, 0.1838, 0.6217], ["O", 0.0471, 0.368, 0.7857], ["H", 0.4939, 0.0548, 0.2284], ["H", 0.4558, 0.1746, 0.2324], ["H", 0.9146, 0.8518, 0.1978], ["H", 0.1041, 0.6325, 0.2304], ["H", 0.3974, 0.5485, 0.9238], ["H", 0.1743, 0.97, 0.8847], ["H", 0.113, 0.3905, 0.8912], ["H", 0.8707, 0.5309, 0.9282]]}, "definitions": "The barrier for holes is the channel's valence edge less the insulator's, and that for electrons is the insulator's conduction edge less the channel's. By our own rule, the glass's valence edge passes over one filled level for every 20 anions, which in oxides usually puts it 0.2 to 0.7 eV under the highest, and with nitrogen can put it further. Its conduction edge passes over up to as many empty levels that are spread over fewer than ten atoms.", "run_times": ["r²SCAN and HSE06 on the channel in our DFT code, 2 runs (3 to 12 atoms): 22 to 28 s each on 16 vCPUs (AMD EPYC, Intel Xeon).", "melt, quench and vibrations of the glass with PET-MAD, 6 runs (105 atoms): 2,096 to 2,919 s each on 4 vCPUs (AMD EPYC).", "r²SCAN relaxation of the glass in our DFT code, 6 runs (105 atoms): 147 to 298 s each on 16 vCPUs (AMD EPYC, Intel Xeon).", "levels of the glass in our DFT code, once with HSE06 and twice with dielectric-dependent PBE0, 6 runs (105 atoms): 172 to 448 s each on 16 vCPUs (AMD EPYC, Intel Xeon).", "melt and quench of the film with PET-MAD, 16 runs (132 atoms): 1,744 to 2,681 s each on 4 vCPUs (AMD EPYC).", "relaxation of the sheet on the film with PET-MAD and D3, 16 runs (168 atoms): 298 to 774 s each on 4 vCPUs (AMD EPYC, Intel Xeon).", "r²SCAN+rVV10 relaxation of the stack in our DFT code, 16 runs (168 atoms): 59 to 331 s each on 16 vCPUs (AMD EPYC, Intel Xeon)."]}